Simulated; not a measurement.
{"formula": "Pd3CuTe", "space_group": "P2_1/m", "property": "electric field gradients and quadrupole couplings", "method": {"name": "r²SCAN", "program": "our DFT code", "known_error": "In our tests on 74 crystals, 83 quadrupole couplings of various elements lay typically 10% from the measured ones, and within 25% four times in five, though small ones can be far off."}, "notes": ["The gradients are for atoms at rest. Vzz is the tensor's principal value of largest size. A coupling is the size of eQVzz/h, for the isotope's tabulated quadrupole moment Q (Stone, IAEA, INDC(NDS)-0833, 2021). A site's number counts its element's sites in the structure's order.", "Spin–orbit coupling is left out, which can move the gradients at and beside Te. In our tests it moved some heavy elements' by next to nothing, and Bi's in Bi₂Se₃ by over half."], "caution": "Some of these results are doubtful; see the notes after them.", "structure": {"cell": {"a": 5.207, "b": 4.389, "c": 7.399, "beta": 110.1}, "sites": [["Pd", "2e", 0.1628, 0.25, 0.4848], ["Pd", "2e", 0.3161, 0.25, 0.9125], ["Pd", "2e", 0.7354, 0.25, 0.7282], ["Cu", "2e", 0.9723, 0.25, 0.0986], ["Te", "2e", 0.606, 0.25, 0.2969]], "relaxed_in": "r²SCAN", "starting_structure": "a calculated one from the Alexandria database"}, "values": {"sites": {"Pd1": {"Vzz_1e21_V_per_m2": -2.38, "asymmetry": 0.72, "isotope": "105Pd", "quadrupole_coupling_size_MHz": 37.9, "highest_NQR_line_MHz": 10.5}, "Pd2": {"Vzz_1e21_V_per_m2": -4.46, "asymmetry": 0.59, "isotope": "105Pd", "quadrupole_coupling_size_MHz": 71.1, "highest_NQR_line_MHz": 20.1}, "Pd3": {"Vzz_1e21_V_per_m2": 3.45, "asymmetry": 0.59, "isotope": "105Pd", "quadrupole_coupling_size_MHz": 55.0, "highest_NQR_line_MHz": 15.6}, "Cu": {"Vzz_1e21_V_per_m2": 1.98, "asymmetry": 0.35, "Vzz_axis": "along a", "isotope": "63Cu", "quadrupole_coupling_size_MHz": 10.5, "highest_NQR_line_MHz": 5.38}, "Te": {"Vzz_1e21_V_per_m2": 3.71, "asymmetry": 0.96}}}, "ground_state": {"method": "r²SCAN", "program": "our DFT code", "energy_above_hull_meV_per_atom": 79, "magnetic_order": "none"}, "notes_on_the_results": {"notes": ["By Löwdin's projections, Cu's d orbitals hold 9.80 electrons, and dxy + dx²−y² − (dxz + dyz)/2 − dz² is +0.01, with z along the axis of Vzz. These counts move charge from anions to cations, so they compare only between sites with like neighbours, and to about 0.03 electron. A positive imbalance makes Vzz more positive, but uneven p orbitals, which aren't counted, often outweigh it.", "The gradient at Pd1, Pd2 and Pd3 is what is left of large parts that cancel. In our repeats of gradients over 0.3 × 10²¹ V/m² that passed our other checks, our DFT code's and VASP's sizes differed by over a quarter at 3 of 36 sites of Pd and 12 of 55 of Pt.", "At Pd1, Pd2, Pd3 and Te, a coarser mesh of k-points may change the gradient by up to a quarter, or by 0.04 × 10²¹ V/m² where it is small.", "Where the asymmetry is near 1, Vzz's sign and axis say little."]}, "run_times": {"this_property": ["Our DFT code, r²SCAN single point with electric field gradients, 2 runs (10 atoms): 27 s (1,188 k-points) and 58 s (2,520 k-points) on 16 vCPUs (AMD EPYC).", "Our DFT code, r²SCAN single point (10 atoms, 560 k-points): 26 s on 16 vCPUs (Intel Xeon).", "Together these used 30 vCPU-minutes."]}}